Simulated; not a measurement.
{"formula": "La2ZnScS5", "space_group": "Cmc2_1", "property": "electric field gradients and quadrupole couplings", "method": {"name": "r²SCAN", "program": "dft", "known_error": "In our tests on 74 crystals, 83 quadrupole couplings of various elements lay typically 10% from the measured ones, and within 25% four times in five, though small ones can be far off."}, "notes": ["The gradients are for atoms at rest. Vzz is the tensor's principal value of largest size. A coupling is the size of eQVzz/h, for the isotope's tabulated quadrupole moment Q (Stone, IAEA, INDC(NDS)-0833, 2021). A site's number counts its element's sites in the structure's order."], "values": {"sites": {"La1": {"Vzz_1e21_V_per_m2": 5.18, "asymmetry": 0.61, "isotope": "139La", "quadrupole_coupling_size_MHz": 25.8, "highest_NQR_line_MHz": 5.31}, "La2": {"Vzz_1e21_V_per_m2": -6.88, "asymmetry": 0.11, "isotope": "139La", "quadrupole_coupling_size_MHz": 34.2, "highest_NQR_line_MHz": 7.33}, "Zn": {"Vzz_1e21_V_per_m2": 7.28, "asymmetry": 0.06, "isotope": "67Zn", "quadrupole_coupling_size_MHz": 21.5, "highest_NQR_line_MHz": 6.44}, "Sc": {"Vzz_1e21_V_per_m2": 0.41, "asymmetry": 0.65, "Vzz_axis": "at 50° to its shortest bond (to S)", "isotope": "45Sc", "quadrupole_coupling_size_MHz": 2.2, "highest_NQR_line_MHz": 0.451}, "S1": {"Vzz_1e21_V_per_m2": 4.64, "asymmetry": 0.57, "isotope": "33S", "quadrupole_coupling_size_MHz": 7.79, "highest_NQR_line_MHz": 4.1}, "S2": {"Vzz_1e21_V_per_m2": -2.16, "asymmetry": 0.67, "isotope": "33S", "quadrupole_coupling_size_MHz": 3.63, "highest_NQR_line_MHz": 1.95}, "S3": {"Vzz_1e21_V_per_m2": 2.16, "asymmetry": 0.37, "isotope": "33S", "quadrupole_coupling_size_MHz": 3.63, "highest_NQR_line_MHz": 1.86}, "S4": {"Vzz_1e21_V_per_m2": 1.67, "asymmetry": 0.74, "isotope": "33S", "quadrupole_coupling_size_MHz": 2.81, "highest_NQR_line_MHz": 1.53}, "S5": {"Vzz_1e21_V_per_m2": 2.95, "asymmetry": 0.33, "isotope": "33S", "quadrupole_coupling_size_MHz": 4.95, "highest_NQR_line_MHz": 2.52}}}, "structure": {"cell": {"a": 3.893, "b": 16.856, "c": 11.851}, "sites": [["La", "4a", 0, 0.1172, 0], ["La", "4a", 0, 0.1327, 0.3754], ["Zn", "4a", 0, 0.4481, 0.2396], ["Sc", "4a", 0, 0.2007, 0.6722], ["S", "4a", 0, 0.0475, 0.6377], ["S", "4a", 0, 0.2912, 0.025], ["S", "4a", 0, 0.3117, 0.323], ["S", "4a", 0, 0.3528, 0.6837], ["S", "4a", 0, 0.4959, 0.9136]], "relaxed_in": "r²SCAN", "starting_structure": "a calculated one from the Alexandria database"}, "ground_state": {"method": "r²SCAN", "program": "dft", "energy_above_hull_meV_per_atom": 51, "magnetic_order": "none"}, "notes_on_the_results": {"notes": ["At La1, La2, Zn, S1, S2, S3, S4 and S5, a coarser mesh of k-points may change the gradient by up to a quarter, or by 0.04 × 10²¹ V/m² where it is small."]}, "run_times": {"this_property": ["r²SCAN single point with electric field gradients, 2 runs (18 atoms): 26 s (240 k-points) and 47 s (480 k-points) on 16 vCPUs (AMD EPYC)."]}}